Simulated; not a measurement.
{"formula": "Ba4Ir3O10", "space_group": "P2_1/c", "property": "Raman spectrum", "method": {"name": "harmonic modes at Γ, from force constants by displacements in r²SCAN", "program": "The DFT code, with our own scripts for the modes and their symmetries", "known_error": "In our tests on 8 metals, half of 23 measured Raman lines were met within 2.1%, but three were 13 to 15% off."}, "notes": ["Only a few kinds of bond are examined in naming a mode's motion, so it may also stretch others.", "The lines' areas aren't calculated.", "Scattering by magnons is left out.", "The k-points can move a metal's low modes far: in our tests a denser mesh raised one by half in one metal, and made a large imaginary one real in another.", "The values leave out spin–orbit coupling.", "The remaining notes are on the crystal's structure and ground state.", "Without a U, r²SCAN can turn an insulating oxide or halide with moments into a metal.", "r²SCAN can give a metal moments that are too large, or that the real one lacks, and can choose the wrong order."], "caution": "Some of these results are doubtful; see the notes after them.", "values": {"lines_allowed_by_symmetry": 48, "strongest_line_cm-1": null, "strongest_line_percent_of_area": null, "strongest_line_efficiency_1e-9_per_cm_per_sr": null, "total_efficiency_1e-9_per_cm_per_sr": null, "lines": [{"frequency_cm-1": 52, "symmetry": "Ag", "kinetic_energy_and_motion": "Ba 63%, Ir 21%, O 16%"}, {"frequency_cm-1": 58, "symmetry": "Ag", "kinetic_energy_and_motion": "Ba 50%, Ir 34%, O 16%"}, {"frequency_cm-1": 65, "symmetry": "Ag", "kinetic_energy_and_motion": "Ba 79%"}, {"frequency_cm-1": 71, "symmetry": "Bg", "kinetic_energy_and_motion": "Ba 96%"}, {"frequency_cm-1": 78, "symmetry": "Bg", "kinetic_energy_and_motion": "Ba 90%"}, {"frequency_cm-1": 89, "symmetry": "Bg", "kinetic_energy_and_motion": "Ba 86%"}, {"frequency_cm-1": 90, "symmetry": "Ag", "kinetic_energy_and_motion": "Ba 82%"}, {"frequency_cm-1": 98, "symmetry": "Bg", "kinetic_energy_and_motion": "Ba 74%, Ir 20%"}, {"frequency_cm-1": 106, "symmetry": "Ag", "kinetic_energy_and_motion": "Ba 90%"}, {"frequency_cm-1": 112, "symmetry": "Bg", "kinetic_energy_and_motion": "Ba 88%"}, {"frequency_cm-1": 115, "symmetry": "Ag", "kinetic_energy_and_motion": "Ba 72%, Ir 21%"}, {"frequency_cm-1": 118, "symmetry": "Bg", "kinetic_energy_and_motion": "Ba 74%, Ir 19%"}, {"frequency_cm-1": 123, "symmetry": "Bg", "kinetic_energy_and_motion": "Ir 49%, Ba 38%"}, {"frequency_cm-1": 130, "symmetry": "Ag", "kinetic_energy_and_motion": "Ba 91%"}, {"frequency_cm-1": 141, "symmetry": "Ag", "kinetic_energy_and_motion": "Ir 53%, Ba 34%"}, {"frequency_cm-1": 142, "symmetry": "Bg", "kinetic_energy_and_motion": "Ir 43%, O 30%, Ba 27%"}, {"frequency_cm-1": 156, "symmetry": "Bg", "kinetic_energy_and_motion": "Ir 45%, O 42%"}, {"frequency_cm-1": 160, "symmetry": "Ag", "kinetic_energy_and_motion": "O 50%, Ir 27%, Ba 23%"}, {"frequency_cm-1": 179, "symmetry": "Ag", "kinetic_energy_and_motion": "O 91%"}, {"frequency_cm-1": 180, "symmetry": "Bg", "kinetic_energy_and_motion": "O 76%, Ir 16%"}, {"frequency_cm-1": 217, "symmetry": "Ag", "kinetic_energy_and_motion": "O 56%, Ir 40%"}, {"frequency_cm-1": 219, "symmetry": "Bg", "kinetic_energy_and_motion": "O 64%, Ir 35%"}, {"frequency_cm-1": 228, "symmetry": "Ag", "kinetic_energy_and_motion": "O 95%"}, {"frequency_cm-1": 249, "symmetry": "Bg", "kinetic_energy_and_motion": "O 95%"}, {"frequency_cm-1": 275, "symmetry": "Bg", "kinetic_energy_and_motion": "O 91%"}, {"frequency_cm-1": 281, "symmetry": "Ag", "kinetic_energy_and_motion": "O 94%"}, {"frequency_cm-1": 301, "symmetry": "Bg", "kinetic_energy_and_motion": "O 94%"}, {"frequency_cm-1": 303, "symmetry": "Ag", "kinetic_energy_and_motion": "O 86%"}, {"frequency_cm-1": 311, "symmetry": "Ag", "kinetic_energy_and_motion": "O 91%"}, {"frequency_cm-1": 338, "symmetry": "Bg", "kinetic_energy_and_motion": "O 98%"}, {"frequency_cm-1": 354, "symmetry": "Bg", "kinetic_energy_and_motion": "O 96%"}, {"frequency_cm-1": 354, "symmetry": "Ag", "kinetic_energy_and_motion": "O 91%"}, {"frequency_cm-1": 404, "symmetry": "Bg", "kinetic_energy_and_motion": "O 95%; stretches Ir–O"}, {"frequency_cm-1": 415, "symmetry": "Ag", "kinetic_energy_and_motion": "O 95%; stretches Ir–O"}, {"frequency_cm-1": 430, "symmetry": "Ag", "kinetic_energy_and_motion": "O 93%; stretches Ir–O"}, {"frequency_cm-1": 442, "symmetry": "Bg", "kinetic_energy_and_motion": "O 92%; stretches Ir–O"}, {"frequency_cm-1": 471, "symmetry": "Bg", "kinetic_energy_and_motion": "O 89%; stretches Ir–O"}, {"frequency_cm-1": 483, "symmetry": "Ag", "kinetic_energy_and_motion": "O 92%; stretches Ir–O"}, {"frequency_cm-1": 526, "symmetry": "Bg", "kinetic_energy_and_motion": "O 98%; stretches Ir–O"}, {"frequency_cm-1": 548, "symmetry": "Bg", "kinetic_energy_and_motion": "O 99%; stretches Ir–O"}, {"frequency_cm-1": 549, "symmetry": "Ag", "kinetic_energy_and_motion": "O 97%; stretches Ir–O"}, {"frequency_cm-1": 567, "symmetry": "Ag", "kinetic_energy_and_motion": "O 98%; stretches Ir–O"}, {"frequency_cm-1": 568, "symmetry": "Bg", "kinetic_energy_and_motion": "O 98%; stretches Ir–O"}, {"frequency_cm-1": 571, "symmetry": "Ag", "kinetic_energy_and_motion": "O 99%; stretches Ir–O"}, {"frequency_cm-1": 617, "symmetry": "Bg", "kinetic_energy_and_motion": "O 98%; stretches Ir–O"}, {"frequency_cm-1": 636, "symmetry": "Ag", "kinetic_energy_and_motion": "O 98%; stretches Ir–O"}, {"frequency_cm-1": 649, "symmetry": "Ag", "kinetic_energy_and_motion": "O 98%; stretches Ir–O"}, {"frequency_cm-1": 660, "symmetry": "Bg", "kinetic_energy_and_motion": "O 98%; stretches Ir–O"}], "optical_modes_by_where_symmetry_allows_them": {"Raman": "24Ag + 24Bg", "infrared": "26Au + 25Bu"}}, "structure": {"cell": {"a": 7.273, "b": 13.118, "c": 5.786, "beta": 112.56}, "sites": [["Ba", "4e", 0.0834, 0.1373, 0.5355], ["Ba", "4e", 0.4843, 0.1104, 0.2381], ["Ir", "2a", 0, 0, 0], ["Ir", "4e", 0.2411, 0.6499, 0.6332], ["O", "4e", 0.0743, 0.151, 0.0224], ["O", "4e", 0.2224, 0.5256, 0.8393], ["O", "4e", 0.2114, 0.5416, 0.3661], ["O", "4e", 0.2364, 0.7272, 0.9319], ["O", "4e", 0.4697, 0.1493, 0.7297]], "relaxed_in": "r²SCAN", "starting_structure": "a measured one from the Crystallography Open Database"}, "ground_state": {"method": "r²SCAN", "program": "dft", "energy_above_hull_meV_per_atom": 0, "magnetic_order": "ferromagnetic", "kind_of_order_is_decided_in_this_method": false}, "notes_on_the_results": {"notes": ["In r²SCAN the crystal has no gap, so any laser would be in resonance.", "A separate calculation of its harmonic spectrum, by frozen waves, found no imaginary mode at its own wavevectors.", "The remaining notes are on the crystal's structure and ground state.", "The magnetic order is undecided, since the lowest states are too close to rank with confidence.", "Spin–orbit coupling takes the ground state's density of states at the Fermi level from 0.24 to 0.36 per eV per atom.", "Spin–orbit coupling takes the ground state's largest spin moment from 0.21 to 0.08 μB."]}, "run_times": {"this_property": ["r²SCAN finite-difference Γ-point phonons with their ground state (34 atoms, 168 k-points, spin-polarised): 6.4 h on 16 vCPUs (AMD EPYC)."]}}